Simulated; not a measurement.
{"formula": "YScPtCu", "space_group": "Amm2", "property": "plasma frequency and Fermi velocity", "method": {"name": "r²SCAN", "program": "The DFT code and BoltzTraP2 26.3.1", "known_error": "In our tests on 28 metals, its plasma frequencies missed the measured ones by 13% in the median and were mostly too high, most of all in the magnets Fe and FeSn, at 1.7 and 2.6 times the measured."}, "notes": ["BoltzTraP2 interpolated the bands from 430 irreducible k-points. The sums over the Fermi surface are at 300 K, without spin–orbit coupling. The plasma frequency is Drude's, unscreened. All electrons are taken to have one mean free path λ, which isn't calculated. Correlations that make electrons heavier are left out."], "structure": {"cell": {"a": 4.266, "b": 3.624, "c": 10.371}, "sites": [["Y", "2a", 0, 0, 0], ["Sc", "2b", 0.5, 0, 0.2801], ["Pt", "2a", 0, 0, 0.7237], ["Cu", "2b", 0.5, 0, 0.5679]], "relaxed_in": "r²SCAN", "starting_structure": "a calculated one from the Alexandria database"}, "values": {"plasma_frequency_eV": 3.79, "rms_fermi_velocity_1e5_m_per_s": 4.2, "resistivity_times_mean_free_path_1e-16_ohm_m2": 15.8, "lowest_plasma_frequency_eV": 3.1, "highest_plasma_frequency_eV": 4.17, "resistivity_times_mean_free_path_along_best_axis_1e-16_ohm_m2": 13.2, "resistivity_times_mean_free_path_along_worst_axis_1e-16_ohm_m2": 22.7}, "ground_state": {"method": "r²SCAN", "program": "dft", "energy_above_hull_meV_per_atom": 55, "magnetic_order": "none"}, "notes_on_the_results": {"notes": ["The plasma frequency is 4.17 eV along a, 4.01 along b and 3.10 along c, with a root mean square of 3.79. On their own k-mesh, these sums have 0.63 states per eV and atom at the Fermi level.", "The resistivity times λ is 13.2 × 10⁻¹⁶ Ω m² along a, 14.3 along b and 22.7 along c, with a harmonic mean of 15.8."]}, "run_times": {"this_property": ["r²SCAN single point with band energies, 3 runs (4 atoms, 576 k-points): from 17 s (bands at 156 k-points) to 30 s (bands at 430 k-points) on 4 vCPUs (AMD EPYC), summing to 74 s.", "BoltzTraP2, band interpolation and Boltzmann transport, 2 runs (4 atoms, 4 bands): 4 s (156 irreducible k-points) and 5 s (430 irreducible k-points) on 4 vCPUs (AMD EPYC).", "Together these used 5.5 vCPU-minutes."]}}